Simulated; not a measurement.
{"formula": "Rb2Ag2TiSe4", "space_group": "C222", "property": "refractive index and optical absorption", "method": {"name": "r²SCAN+rVV10 by independent particles, moved to HSE06's gap, without excitons, local fields, phonons or spin–orbit coupling", "program": "dft", "known_error": "In our tests on 54 crystals with direct gaps over 1.2 eV, it missed the refractive index measured below the gap by 3% on average, while Abbe numbers were about a quarter too high, and absorption near the edge was often only half the measured."}, "notes": ["The onsets share the error of HSE06's gap. In our tests on nine compounds of Cu with an early transition metal, HSE06 was usually too wide, by 0.3 eV on average, and in two such oxides of Ag it was within 0.25.", "Coordinates of k are in the reciprocal axes of the conventional cell.", "The remaining notes are on the crystal's structure and ground state.", "r²SCAN+rVV10 puts Cu's and Ag's filled d levels too high, so such a compound's gap is typically 0.6 to 1.1 eV too narrow, and can close."], "structure": {"cell": {"a": 6.137, "b": 13.607, "c": 6.1}, "sites": [["Rb", "4k", 0.25, 0.25, 0.268], ["Ag", "2a", 0, 0, 0], ["Ag", "2c", 0.5, 0, 0.5], ["Ti", "2b", 0, 0.5, 0], ["Se", "8l", 0.2229, 0.3913, 0.7781]], "relaxed_in": "r²SCAN+rVV10", "starting_structure": "a calculated one, made by putting other elements into a structure from the Materials Project or the Crystallography Open Database and relaxing it with the learned potential PET-OMat"}, "values": {"refractive_index_at_long_wavelengths": 2.34, "electronic_permittivity": 5.49, "refractive_index_at_589_nm": 2.57, "refractive_index_at_589_nm_by_polarisation": {"along a": 2.59, "along b": 2.56, "along c": 2.56}, "birefringence_at_long_wavelengths": 0.032, "birefringence_at_589_nm": 0.037, "abbe_number": null, "onset_of_direct_absorption_at_1_per_μm_eV": 2.62, "onset_above_band_gap_eV": 0.51, "onset_of_direct_absorption_at_10_per_μm_eV": 2.98, "direct_absorption_at_589_nm_per_μm": 0, "efficiency_of_an_ideal_solar_cell_0.5_μm_thick_by_direct_absorption_percent": 9.0}, "ground_state": {"method": "r²SCAN+rVV10", "program": "dft", "energy_above_hull_meV_per_atom": 0, "magnetic_order": "none"}, "notes_on_the_results": {"notes": ["Every transition is moved up by 0.67 eV, which makes the least direct gap 2.45 eV, as in HSE06. The band gap in HSE06 is 2.11 eV, and without phonons nothing is absorbed between the two.", "The transition across r²SCAN+rVV10's least direct gap, at the zone-boundary point k = (0, 0, 0.5), is weak: its Kane energy 2|p|²/m is 0.15 eV, as a mean over polarisations (0.44 along a, 0.00 along b and 0.00 along c). The first transition at that point whose mean Kane energy is 1 eV or more lies 2.74 eV higher.", "Some polarisation reaches 1 per μm at 2.49 eV, and at 2.86 eV all of them do, a spread of 0.37 eV. By axis, it is first reached at 2.49 eV along a, 2.63 eV along b and 2.86 eV along c.", "Up to 9 eV, the mean ε₂, smoothed by 0.1 eV, has peaks of 6.4 at 3.5 eV, 6.6 at 4.9 eV and 5.5 at 7.7 eV.", "The mean index rises by 0.2880 from 656 to 486 nm, for an Abbe number of 5.5, which doesn't count, since the crystal absorbs at or near those wavelengths.", "Sunlight (AM1.5G) offers 12.2 mA/cm² above the band gap of 2.11 eV, of which a film 500 nm thick on a mirror, with no reflection at its front, absorbs 5.4 by direct transitions. With only the radiative loss of a perfect absorber with that gap, a film's efficiency would be 9.0%. With so indirect a gap a real film also absorbs with a phonon's help, as silicon does, and could be far more efficient."]}, "run_times": {"this_property": ["HSE06 single point with band energies (9 atoms, 36 k-points, bands at 6 k-points): 14 s on 16 vCPUs (AMD EPYC).", "r²SCAN+rVV10 single point with independent-particle optics (9 atoms, 64 k-points, 32-point k-mesh for the optics, 117 bands, k·p interpolation between the k-points): 88 s on 4 vCPUs (Intel Xeon).", "r²SCAN+rVV10 single point with independent-particle optics (9 atoms, 64 k-points, 1 k-point for the optics, 23 empty bands): 60 s on 4 vCPUs (Intel Xeon).", "Together these used 14 vCPU-minutes."]}}